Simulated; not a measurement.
{"formula": "Mn2VO3(PO4)", "space_group": "Cm", "property": "relaxed structure and formation energy", "method": {"name": "r²SCAN+U (U = 1.7 eV on Mn and 1 eV on V)", "program": "dft", "known_error": "On oxides and halides with a U in our tests, it missed measured formation enthalpies by 0.03 eV per atom and volumes by 1% on average. Its competing phases and elements may have used any of our builds. Put on one zero, their energies agreed within 0.13 meV per atom in nine of ten, but about one magnetic run in fifty ended in another state."}, "notes": ["A learned potential took the relaxation's first steps, and DFT finished it. No distortion of lower symmetry was looked for, except any that an order of spins or orbitals brings, so the crystal may be unstable against one.", "The hull is built from a list of measured and predicted phases of these elements, in the same method. Most of those were relaxed by a learned potential and then loosely by DFT, which in a few left the potential's cell as it was.", "The energies of the metals with a U, and of O₂, F₂ and Cl₂, each have a shift that is fitted to measured formation enthalpies.", "A label such as O1 counts that element's sites, in the structure's order.", "The formation energy is relative to Mn's fitted energy, V's fitted energy, black P (measured enthalpies usually start from red P or else from white P, which lies higher) and O₂'s fitted energy.", "Our list of phases has no other structure of this formula, so none was compared.", "The relaxed crystal is itself among the listed phases, one from the Materials Project.", "In our tests on oxides of divalent Mn or Ni, the gap in r²SCAN with a U was mostly too narrow, by up to 1.8 eV.", "r²SCAN+U can choose the wrong magnetic order, or give one to a crystal that really has none."], "values": {"formation_energy_eV_per_atom": -2.406, "energy_above_hull_meV_per_atom": 0, "band_gap_eV": 1.61, "gap_is_direct": true, "least_direct_gap_eV": 1.61, "density_g_per_cm3": 3.81, "volume_Å3_per_atom": 12.05, "magnetic_order": "ferromagnetic", "kind_of_order_is_decided_in_this_method": true, "net_moment_μB_per_formula_unit": 10.0, "dimensions_of_bonding": 3, "is_polar": true, "nearest_neighbours_Å": {"P–O": 1.53, "V–O": 1.7, "Mn–O": 2.07}, "neighbours": {"Mn": "6 O at 2.07 to 2.29 Å", "V": "4 O (3 at 1.70 and 1 at 1.80 Å) [VO₄ tetrahedron, angles 101 to 116°]", "P": "4 O (2 at 1.53, 1 at 1.54 and 1 at 1.55 Å)", "O1 and O5": "1 V at 1.70 Å and 2 Mn at 2.07 to 2.22 Å", "O2": "1 P at 1.55 Å and 1 V at 1.80 Å (P–O–V 169°)", "O3 and O4": "1 P at 1.53 to 1.54 Å and 2 Mn at 2.17 to 2.29 Å"}, "shortest_distances_of_other_pairs_Å": {"Mn–Mn": 3.32, "Mn–V": 3.35}, "lowest_mixture_of_other_formulas": [{"formula": "Mn2P2O7", "space_group": "C2/m", "share_of_atoms": 0.5, "formation_energy_eV_per_atom": -2.459}, {"formula": "Mn2V2O7", "space_group": "C2/m", "share_of_atoms": 0.5, "formation_energy_eV_per_atom": -2.33}], "energy_above_that_mixture_meV_per_atom": -12}, "structure": {"cell": {"a": 6.581, "b": 8.641, "c": 4.781, "beta": 102.82}, "sites": [["Mn", "4b", 0, 0.1919, 0], ["V", "2a", 0.2712, 0, 0.5934], ["P", "2a", 0.7306, 0, 0.4071], ["O", "2a", 0.1245, 0, 0.2522], ["O", "2a", 0.5298, 0, 0.5276], ["O", "2a", 0.9106, 0, 0.6767], ["O", "4b", 0.2325, 0.3537, 0.2259], ["O", "4b", 0.2649, 0.1647, 0.7868]], "relaxed_in": "r²SCAN+U (U = 1.7 eV on Mn and 1 eV on V)", "before_relaxation": {"source": "a calculated one from the Materials Project", "space_group": "Cm", "cell": {"a": 6.661, "b": 8.814, "c": 4.85, "beta": 102.94}, "sites": [["Mn", "4b", 0, 0.1905, 0], ["V", "2a", 0.2723, 0, 0.5953], ["P", "2a", 0.7296, 0, 0.4052], ["O", "2a", 0.1242, 0, 0.2524], ["O", "2a", 0.5299, 0, 0.5261], ["O", "2a", 0.9086, 0, 0.6751], ["O", "4b", 0.2306, 0.3551, 0.2255], ["O", "4b", 0.2656, 0.1644, 0.7899]]}}, "notes_on_the_results": {"notes": ["Through its 6 O, Mn shares edges with 3 Mn, and corners with 3 V and 3 P. Through its 4 O, V shares corners with 6 Mn and 1 P. Through its 4 O, P shares corners with 6 Mn and 1 V.", "Occupations of the d shells' natural orbitals, out of 1 for each spin, with U = 1.7 eV on Mn and 1 eV on V: Mn, majority 1.00, 0.99 × 3, 0.96 and minority 0.09, 0.07, 0.03 × 2, 0.02; V, majority 0.39, 0.38, 0.37, 0.34, 0.31 and minority 0.33 × 2, 0.29, 0.26, 0.22.", "The band gap is direct, at the zone-boundary point k = (0, 0, 0.5). Both edges of the gap belong to the majority spin. Here k is in the reciprocal axes of the conventional cell."]}, "run_times": {"relaxation_and_ground_state": ["r²SCAN+U single point, 13 runs (spin-polarised): from 9 s (11 atoms, 60 k-points, light settings) to 31 s (11 atoms, 80 k-points) on 4 vCPUs (AMD EPYC), summing to 3.1 min.", "r²SCAN+U single point, 4 runs (spin-polarised): from 12 s (44 atoms, 15 k-points, light settings) to 43 s (44 atoms, 72 k-points) on 16 vCPUs (AMD EPYC), summing to 98 s.", "r²SCAN+U relaxation (11 atoms, 80 k-points, spin-polarised, 7 steps): 14 s on 16 vCPUs (AMD EPYC).", "r²SCAN+U single point with band energies, 3 runs (11 atoms, 288 k-points, spin-polarised): from 19 s (bands at 41 k-points) to 24 s (bands at 149 k-points) on 16 vCPUs (AMD EPYC), summing to 63 s.", "Together these used 59 vCPU-minutes."]}}